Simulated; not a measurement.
{"formula": "CoCrO4", "space_group": "Cmcm", "property": "surface energy and band edges", "of": {"face": "(1 1 0)", "termination": "O, with Cr at 1.69 Å and 2 O at 2.21 Å beneath it as cut"}, "method": {"name": "r²SCAN+U (U = 2.3 eV on Co and 1 eV on Cr) on a slab, with HSE06 for the band edges that are marked so", "program": "dft", "known_error": "Magnets with a gap are untested, and on ten faces of other crystals ionisation energies were on average 0.8 eV too low in r²SCAN and 0.4 eV off in HSE06, and up to 1.7 and 1.1 too low. No slab in those tests had a U."}, "notes": ["The slab was started in the crystal's magnetic order, and no other was tried at the face.", "The band edges are the crystal's own, and leave out the face's states in the gap.", "The moments are sizes, for each element's outermost atoms, however deep those lie. Each is within a sphere whose radius is about 0.4 of its atom's shortest bond, so a change in that bond at the face changes the value by that alone.", "The cut isn't flat, but goes round some atoms.", "The cut breaks 12.8 Co–O (2.09 Å) bonds per nm², for the two new faces together.", "In the slab's middle, the orbitals that have a U started from the crystal's own filling. Near its faces they went on from a thinner slab's, which had started from that too. The free atoms were slightly shaken. The outer ions' other fillings weren't searched, and one may lie lower.", "The slab is bare and stoichiometric. A learned potential (PET-OMat) chose its cut and starting positions, from which r²SCAN+U relaxed it, with its middle held. A reconstruction may have been missed.", "The remaining notes are on the crystal's structure and ground state.", "In our tests on oxides, the gap in r²SCAN with a U missed measured ones by 0.5 eV on average, and was about as often too wide as too narrow.", "r²SCAN+U can choose the wrong magnetic order, or give one to a crystal that really has none."], "caution": "Some of these results are doubtful; see the notes after them.", "values": {"surface_energy_J_per_m2": 0.78, "ionisation_energy_eV": 8.61, "electron_affinity_eV": 6.84, "ionisation_energy_hse06_eV": 9.17, "electron_affinity_hse06_eV": 6.57, "gap_at_face_eV": 1.52, "filled_surface_states_above_valence_top_eV": 0.26, "tensile_surface_stress_averaged_over_directions_N_per_m": 0.4, "outer_atoms_move_out_from_slab_middle_A": {"O": -0.13}, "moment_within_spheres_of_topmost_atoms_μB": {"Co": 2.51}, "their_moment_within_spheres_in_the_crystal_μB": {"Co": 2.58}}, "structure": {"cell": {"a": 5.504, "b": 8.242, "c": 6.291}, "sites": [["Co", "4a", 0, 0, 0], ["Cr", "4c", 0, 0.359, 0.25], ["O", "8f", 0, 0.2455, 0.0418], ["O", "8g", 0.2527, 0.4753, 0.25]], "relaxed_in": "r²SCAN+U (U = 2.3 eV on Co and 1 eV on Cr)", "starting_structure": "a measured one from the Crystallography Open Database", "slab": {"atoms": 72, "thickness_A": 27.5, "surface_cell": {"a": 4.95, "b": 6.29, "gamma": 90.0}}}, "ground_state": {"method": "r²SCAN+U", "program": "dft", "energy_above_hull_meV_per_atom": 0, "magnetic_order": "antiferromagnetic"}, "notes_on_the_results": {"notes": ["In HSE06 the crystal and the slab may have their open shells in different states, so its band edges are less sure."]}, "run_times": {"this_property": ["The learned potential PET-OMat, first guess at the structure, which DFT may not use (24 atoms): 9 s on 4 vCPUs (AMD EPYC).", "The learned potential PET-OMat, screening and relaxations of candidate slabs, 4 runs: from 2.1 min (at most 96 atoms, 1 face) to 8.2 min (at most 200 atoms, 5 faces) on 16 vCPUs (AMD EPYC), summing to 18 min.", "r²SCAN+U relaxation in a fixed cell, 11 runs (spin-polarised): from 45 s (24 atoms, 40 k-points, 6 steps) to 12 min (168 atoms, 4 k-points, cell with vacuum, 6 steps) on 16 vCPUs (AMD EPYC), summing to 42 min.", "r²SCAN+U single point, 15 runs (spin-polarised): from 14 s (24 atoms, 40 k-points) to 4.2 min (168 atoms, 4 k-points, cell with vacuum) on 16 vCPUs (AMD EPYC), summing to 21 min.", "r²SCAN+U single point with band energies, 4 runs (spin-polarised, cell with vacuum): from 3.5 min (72 atoms, 10 k-points, bands at 22 k-points) to 11 min (168 atoms, 4 k-points, bands at 14 k-points) on 16 vCPUs (AMD EPYC), summing to 23 min.", "r²SCAN+U single point with band energies (24 atoms, 30 k-points, bands at 1 k-point, spin-polarised): 24 s on 4 vCPUs (AMD EPYC).", "HSE06 single point with band energies (24 atoms, 30 k-points, bands at 2 k-points, spin-polarised): 2.9 min on 16 vCPUs (AMD EPYC).", "HSE06 single point, with its SCF unconverged (120 atoms, 4 k-points, spin-polarised, cell with vacuum): 70 min on 32 vCPUs (Intel Xeon).", "HSE06 single point, with its SCF unconverged (48 atoms, 6 k-points, spin-polarised, cell with vacuum): 8.8 min on 16 vCPUs (AMD EPYC).", "HSE06 single point, out of memory (120 atoms, 4 k-points, spin-polarised, cell with vacuum): 96 s on 16 vCPUs (AMD EPYC).", "HSE06 single point, 3 runs (48 atoms, 6 k-points, spin-polarised, cell with vacuum): 90 min to 5.2 h each on 16 vCPUs (AMD EPYC), summing to 11 h.", "Together these used 240 vCPU-hours.", "These runs were for 4 cuts of its faces together."]}}